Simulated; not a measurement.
{"formula": "Ca3Rh2Zn9", "space_group": "Immm", "property": "plasma frequency and Fermi velocity", "method": {"name": "r²SCAN", "program": "The DFT code and BoltzTraP2 26.3.1", "known_error": "In our tests on 28 metals, its plasma frequencies missed the measured ones by 13% in the median and were mostly too high, most of all in the magnets Fe and FeSn, at 1.7 and 2.6 times the measured."}, "notes": ["BoltzTraP2 interpolated the bands from 1031 irreducible k-points. The sums over the Fermi surface are at 300 K, without spin–orbit coupling. The plasma frequency is Drude's, unscreened. All electrons are taken to have one mean free path λ, which isn't calculated. Correlations that make electrons heavier are left out."], "structure": {"cell": {"a": 4.253, "b": 9.144, "c": 12.797}, "sites": [["Ca", "2a", 0, 0, 0], ["Ca", "4i", 0, 0, 0.3049], ["Rh", "4h", 0, 0.1827, 0.5], ["Zn", "2d", 0.5, 0, 0.5], ["Zn", "8l", 0, 0.2794, 0.1198], ["Zn", "8l", 0, 0.3552, 0.3381]], "relaxed_in": "r²SCAN", "starting_structure": "a calculated one from the Alexandria database"}, "values": {"plasma_frequency_eV": 3.95, "rms_fermi_velocity_1e5_m_per_s": 4.92, "resistivity_times_mean_free_path_1e-16_ohm_m2": 17.0, "lowest_plasma_frequency_eV": 2.81, "highest_plasma_frequency_eV": 5.2, "resistivity_times_mean_free_path_along_best_axis_1e-16_ohm_m2": 10.3, "resistivity_times_mean_free_path_along_worst_axis_1e-16_ohm_m2": 29.3}, "ground_state": {"method": "r²SCAN", "program": "dft", "energy_above_hull_meV_per_atom": 25, "magnetic_order": "none"}, "notes_on_the_results": {"notes": ["The plasma frequency is 5.20 eV along a, 3.45 along c and 2.81 along b, with a root mean square of 3.95. On their own k-mesh, these sums have 0.44 states per eV and atom at the Fermi level.", "The resistivity times λ is 10.3 × 10⁻¹⁶ Ω m² along a, 22.1 along c and 29.3 along b, with a harmonic mean of 17.0."]}, "run_times": {"this_property": ["r²SCAN single point with band energies, 7 runs (14 atoms, 189 k-points): from 14 s (bands at 60 k-points) to 63 s (bands at 1,031 k-points) on 16 vCPUs (AMD EPYC), summing to 3.6 min.", "BoltzTraP2, band interpolation and Boltzmann transport, 4 runs (14 atoms, 8 bands): from 3 s (60 irreducible k-points) to 9 s (1,031 irreducible k-points) on 4 vCPUs (AMD EPYC), summing to 19 s.", "Together these used 60 vCPU-minutes."]}}